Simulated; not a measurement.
{"series": "Guests making the same hops into vacancies of amorphous Mo₂C, in which only the guest changes", "guest": "Al", "host": "amorphous Mo₂C", "what": "One Al atom on a site of Mo, hopping into a vacancy of that site's element beside it. A real glass needn't diffuse by vacancies, which can close up, above all when it's warm.", "method": "Plane-wave PAW DFT in our DFT code, in neutral cells at the host's own lattice, with a Gaussian smearing of 0.1 eV and no vibrational terms. r²SCAN relaxed the atoms to about 0.025 eV/Å, and ran climbing-image elastic bands to 0.06, at the one k-point (¼, ¼, ¼) and without the program's default test that a top has only one unstable direction. Its energies are single points with a search for lower electronic states, on a shifted 2×2×2 mesh, with a smooth cutoff centred on 510 eV, and are extrapolated to no smearing. PBEsol and RPBE have the same structures, scaled to the host's volume in that functional, with no relaxation or search of their own, so a very low barrier can come out negative. They start from r²SCAN's state, or for a foreign guest from V to Ni afresh, with a moment on it.", "search": "The learned potential PET-MAD-S 1.6 tried 24 random vacancies, each with up to three of its nearest like atoms. 24 stayed open at both ends of a hop with a barrier, and each took its easiest such hop. r²SCAN ran 12 of them for the host's own atom, and these are among those that it confirmed. So they aren't a fair sample of all its sites, and probably favour that atom over a guest. A guest starts from that atom's band. The potential also relaxed three bowed paths for it, and r²SCAN ran the lowest that went another way, if that was about as low. Other neighbours' hops, and the vacancy's way back round the guest, weren't tried.", "definitions": "The substitution energy is that of exchanging a host atom for the guest, with both elements as reservoirs. It and the binding count from any lower state to which the host relaxed once its atom was put back (host_settled_by_eV). A vacancy's formation energy is against its own element too. The binding is positive where the guest makes the vacancy cheaper to form. The barrier is the path's top over its start. The activation over the host's own atom is the guest's barrier, less that atom's on the same hop and less the binding. An element's reference is its crystal, relaxed in each functional: face-centred cubic Al; body-centred cubic Mo. A rate is (kT/h) exp(−barrier/kT), with that prefactor assumed, for a guest that is already at the start. It ignores the hop back, and so is no rate of diffusion. Neighbours lie within 0.45 Å of the sum of the two covalent radii. Charges and volumes are Bader's, and are null where the program warned of unstable basins at or beside the guest, and for Be, whose charges proved erratic. Moments are Hirshfeld's, and in a host that is otherwise no magnet a small one on the cell alone may be an artefact. atoms_near lists those within 3.6 Å of the guest, by their x, y and z from it in Å. band is at the one k-point, and gives each image's distance of the guest from its start in Å, and its energy in eV. Of the other bands, an unfinished one was usually stopped as too high, so its top is no saddle, and one to no well ends under 0.05 eV below its top. band's_warnings are the program's own codes. estimated_change_at_a_relaxed_volume_eV comes from the pressures and the bulk modulus, and isn't included in any value.", "lab_check": "This sort of host hasn't been checked. In metallic glasses, changes between guests in the main method's mean activation over the host's own atom missed those in measured activation energies of diffusion by 105% of their size.", "known_errors": "Sites differ, and one guest's barriers in one host scatter by a median 60% of their mean. A missed path leaves a barrier too high. Twice as many bowed paths from another seed moved 48 barriers by a mean of 0.000 eV (0.0% of their mean size). Going from the one k-point to the mesh moved 1309 barriers of voids and vacancies by a mean of 0.05 eV (5% of their mean size), and a 3×3×3 mesh then moved 16 voids' barriers by a mean of 0.02 eV (1% of their mean size). VASP's r²SCAN, on the same structures, differed from 23 barriers by a mean of 0.005 eV (0.5% of their mean size). The test of a top's order left 13 voids' barriers unchanged, 12 of them in metallic glasses. Three more, in trial cells of nitrides, gave no comparison, as the repeat found a lower start. No larger cell was tried.", "the_host": {"cells": "3 periodic cells with no surface, chosen from four or five for a low energy and no strong Bragg peak, though so small a cell can be partly ordered or demixed. Learned potentials quenched them from the melt (NEP89, under 1 GPa, at about 40 and 200 K/ps). The learned PET-MAD-S 1.6 annealed each briefly and kept whichever of 470 or more local disturbances, swaps of unlike atoms among them, lowered it, and r²SCAN relaxed it to about zero stress. Such a glass can still settle further, and a deposited film can be more porous, less pure or crystalline.", "atoms_in_a_cell": {"C": 36, "Mo": 72}, "in_r²SCAN_without_spin": {"density_g_cm3": 9.02, "one_cell's_rough_bulk_modulus_GPa": 280, "states_at_the_Fermi_level_per_eV_and_atom": 0.53, "mean_Bader_charges_e": {"C": -1.48, "Mo": 0.74}}}, "over_the_hops": {"on_Mo_sites": {"substitution_energy_eV": {"count": 4, "mean": {"r²SCAN": -0.16, "PBEsol": -0.07, "RPBE": -0.11}, "r²SCAN's_range": [-0.61, 0.83], "r²SCAN's_standard_error": 0.34, "methods'_agreement_beyond_0.05_eV": {"on_each_member's_sign": {"agree": 4, "disagree": 0}, "on_each_pair's_order": {"agree": 5, "disagree": 0, "too_close_to_tell": 1}}}, "binding_to_the_vacancy_eV": {"count": 4, "mean": {"r²SCAN": 0.21, "PBEsol": 0.25, "RPBE": 0.22}, "r²SCAN's_range": [0.01, 0.49], "r²SCAN's_standard_error": 0.11, "methods'_agreement_beyond_0.05_eV": {"on_each_member's_sign": {"agree": 3, "disagree": 0, "too_close_to_tell": 1}, "on_each_pair's_order": {"agree": 6, "disagree": 0}}}, "barrier_eV": {"count": 3, "mean": {"r²SCAN": 0.41, "PBEsol": 0.32, "RPBE": 0.36}, "r²SCAN's_range": [0.22, 0.5], "r²SCAN's_standard_error": 0.09, "methods'_agreement_beyond_0.05_eV": {"on_each_member's_sign": {"agree": 3, "disagree": 0}, "on_each_pair's_order": {"agree": 2, "disagree": 0, "too_close_to_tell": 1}}}, "activation_over_the_host's_own_atom_eV": {"count": 3, "mean": {"r²SCAN": -0.93, "PBEsol": -0.98, "RPBE": -0.92}, "r²SCAN's_range": [-1.55, -0.32], "r²SCAN's_standard_error": 0.36, "methods'_agreement_beyond_0.05_eV": {"on_each_member's_sign": {"agree": 3, "disagree": 0}, "on_each_pair's_order": {"agree": 3, "disagree": 0}}}}}, "hops": [{"hop": 1, "cell": 1, "between_sites_of": "Mo", "no_barrier": "From both sites the guest relaxed to within 1 Å of one place, so it makes no hop between them.", "substitution_energy_eV": {"r²SCAN": -0.61, "PBEsol": -0.52, "RPBE": -0.55}, "binding_to_the_vacancy_eV": {"r²SCAN": 0.01, "PBEsol": 0.05, "RPBE": -0.01}, "barrier_of_the_host's_own_atom_eV": {"r²SCAN": 0.32, "PBEsol": 0.25, "RPBE": 0.34}, "vacancy's_formation_energy_with_no_guest_eV": {"r²SCAN": 1.56, "PBEsol": 1.97, "RPBE": 1.5}, "in_r²SCAN": {"with_no_vacancy": {"distance_from_the_site_Å": 0.4, "neighbours": {"C": {"count": 1, "shortest_Å": 2.21, "mean_Å": 2.21}, "Mo": {"count": 9, "shortest_Å": 2.55, "mean_Å": 2.75}}, "charge_e": 1.4, "volume_Å³": 8.0, "moment_μB": 0.0}, "at_the_start": {"neighbours": {"C": {"count": 1, "shortest_Å": 2.09, "mean_Å": 2.09}, "Mo": {"count": 8, "shortest_Å": 2.66, "mean_Å": 2.8}}, "charge_e": 1.3, "volume_Å³": 10.0, "moment_μB": 0.0, "atoms_near": "C 0.73 0.95 1.71; Mo 2.03 -1.72 -0.06; Mo -0.13 1.78 -1.99; Mo 0.38 -1.19 2.40; Mo 1.77 2.10 0.02; Mo -0.85 -2.66 0.20; Mo -1.71 -0.56 -2.16; Mo 1.69 -0.31 -2.25; C -2.44 -1.45 -0.41; Mo -2.58 -0.73 1.70; Mo 2.66 0.25 1.95; C -1.65 2.80 -0.91"}}}, {"hop": 2, "cell": 1, "between_sites_of": "Mo", "barrier_eV": {"r²SCAN": 0.5, "PBEsol": 0.43, "RPBE": 0.49}, "end_over_start_eV": {"r²SCAN": 0.27, "PBEsol": 0.18, "RPBE": 0.3}, "substitution_energy_eV": {"r²SCAN": 0.83, "PBEsol": 0.95, "RPBE": 0.86}, "binding_to_the_vacancy_eV": {"r²SCAN": 0.49, "PBEsol": 0.5, "RPBE": 0.47}, "activation_over_the_host's_own_atom_eV": {"r²SCAN": -1.55, "PBEsol": -1.64, "RPBE": -1.54}, "barrier_of_the_host's_own_atom_eV": {"r²SCAN": 1.57, "PBEsol": 1.57, "RPBE": 1.57}, "vacancy's_formation_energy_with_no_guest_eV": {"r²SCAN": 2.3, "PBEsol": 2.8, "RPBE": 2.22}, "log10_of_the_hop's_rate_per_s": {"100 °C": {"r²SCAN": 6.1, "PBEsol": 7.1, "RPBE": 6.3, "spread": 1.0}, "400 °C": {"r²SCAN": 9.4, "PBEsol": 9.9, "RPBE": 9.5, "spread": 0.5}}, "in_r²SCAN": {"with_no_vacancy": {"distance_from_the_site_Å": 0.0, "neighbours": {"C": {"count": 3, "shortest_Å": 2.1, "mean_Å": 2.16}, "Mo": {"count": 10, "shortest_Å": 2.72, "mean_Å": 2.89}}, "charge_e": 2.06, "volume_Å³": 5.4, "moment_μB": 0.0}, "at_the_start": {"neighbours": {"C": {"count": 3, "shortest_Å": 2.13, "mean_Å": 2.24}, "Mo": {"count": 8, "shortest_Å": 2.71, "mean_Å": 2.91}}, "charge_e": 1.89, "volume_Å³": 7.3, "moment_μB": 0.0, "atoms_near": "C -1.63 1.30 -0.45; C 1.68 -0.48 1.36; C -1.09 -0.25 2.10; C -0.54 -1.11 -2.29; Mo -1.22 1.94 1.45; Mo -0.86 -2.52 -0.72; Mo 2.77 0.34 -0.26; Mo -2.33 -0.18 -1.71; Mo 1.29 2.54 0.62; Mo 1.73 -2.37 0.20; Mo -2.88 -0.21 0.93; Mo 1.59 -1.42 -2.36; Mo 0.65 0.92 3.01; Mo 0.64 -1.73 2.75; C 2.36 2.21 -1.10; C -0.03 -3.23 1.25"}, "at_the_top": {"neighbours": {"C": {"count": 2, "shortest_Å": 2.04, "mean_Å": 2.11}, "Mo": {"count": 5, "shortest_Å": 2.79, "mean_Å": 2.9}}, "charge_e": 1.8, "volume_Å³": 8.4, "moment_μB": 0.0, "atoms_near": "C -1.80 0.65 0.72; C -0.71 -1.83 -0.93; C 2.15 1.38 0.13; Mo -2.56 -1.01 -0.44; Mo 2.57 -0.49 1.03; Mo 1.45 -2.17 -1.10; C -0.63 0.97 -2.61; Mo 1.21 1.76 1.92; Mo -0.83 -1.10 -2.86; Mo -1.34 1.08 2.70; Mo -2.37 1.54 -1.64; C 1.57 -1.29 2.66; Mo -1.18 3.16 0.54; Mo -1.02 -3.28 0.59"}, "moving_most_across_the_top": "the guest", "at_the_end": {"neighbours": {"C": {"count": 4, "shortest_Å": 2.11, "mean_Å": 2.2}, "Mo": {"count": 9, "shortest_Å": 2.89, "mean_Å": 3.02}}, "charge_e": 2.16, "volume_Å³": 5.9, "moment_μB": 0.0}, "jump_Å": 2.34, "neighbours_left_behind": 6, "other_atoms_that_moved_over_1_Å": [], "band": [[0.0, 0.0], [0.4, 0.08], [1.1, 0.36], [1.5, 0.43], [1.8, 0.39], [2.2, 0.3], [2.3, 0.25], [2.3, 0.22]], "moved_with_spin": false, "rise_in_the_cell's_pressure_from_start_to_top_GPa": -0.41, "estimated_change_at_a_relaxed_volume_eV": {"barrier": 0.0}}}, {"hop": 3, "cell": 2, "between_sites_of": "Mo", "barrier_eV": {"r²SCAN": 0.22, "PBEsol": 0.09, "RPBE": 0.15}, "end_over_start_eV": {"r²SCAN": -0.53, "PBEsol": -0.58, "RPBE": -0.46}, "substitution_energy_eV": {"r²SCAN": -0.54, "PBEsol": -0.49, "RPBE": -0.49}, "binding_to_the_vacancy_eV": {"r²SCAN": 0.27, "PBEsol": 0.31, "RPBE": 0.28}, "activation_over_the_host's_own_atom_eV": {"r²SCAN": -0.9, "PBEsol": -0.91, "RPBE": -0.91}, "barrier_of_the_host's_own_atom_eV": {"r²SCAN": 0.85, "PBEsol": 0.68, "RPBE": 0.78}, "vacancy's_formation_energy_with_no_guest_eV": {"r²SCAN": 2.46, "PBEsol": 2.88, "RPBE": 2.36}, "log10_of_the_hop's_rate_per_s": {"100 °C": {"r²SCAN": 9.9, "PBEsol": 11.7, "RPBE": 10.8, "spread": 1.8}, "400 °C": {"r²SCAN": 11.5, "PBEsol": 12.5, "RPBE": 12.0, "spread": 1.0}}, "in_r²SCAN": {"with_no_vacancy": {"distance_from_the_site_Å": 0.1, "neighbours": {"C": {"count": 2, "shortest_Å": 2.13, "mean_Å": 2.25}, "Mo": {"count": 10, "shortest_Å": 2.57, "mean_Å": 2.82}}, "charge_e": 1.53, "volume_Å³": 7.7, "moment_μB": 0.0}, "at_the_start": {"neighbours": {"C": {"count": 1, "shortest_Å": 2.2, "mean_Å": 2.2}, "Mo": {"count": 8, "shortest_Å": 2.58, "mean_Å": 2.81}}, "charge_e": 1.48, "volume_Å³": 9.4, "moment_μB": 0.0, "atoms_near": "C 2.17 0.34 0.18; C -0.35 0.18 2.42; Mo -2.49 -0.04 0.65; Mo 1.94 -1.84 -0.18; Mo 1.62 -0.57 2.17; Mo -0.02 2.45 -1.31; Mo -1.00 -1.91 1.81; Mo 1.85 -0.02 -2.14; Mo 1.59 2.12 1.39; Mo -1.91 0.44 -2.29; C 0.09 1.12 -2.90; Mo -0.98 2.25 2.07; C -3.04 -0.87 -1.11; C 0.10 3.44 0.68"}, "at_the_top": {"neighbours": {"Mo": {"count": 7, "shortest_Å": 2.56, "mean_Å": 2.81}}, "charge_e": 1.25, "volume_Å³": 11.0, "moment_μB": 0.0, "atoms_near": "C 2.29 0.93 0.56; Mo 2.21 -1.28 0.24; Mo -2.29 0.59 1.05; Mo 2.01 0.59 -1.76; Mo -0.86 -1.33 2.25; Mo -1.77 1.09 -1.91; C -2.87 -0.23 -0.71; C -0.26 0.74 2.92; Mo 1.68 0.05 2.54; C 0.27 1.73 -2.50; Mo 0.13 3.04 -0.91; Mo 0.11 -3.32 0.29; C -1.48 -0.64 -3.04; C -0.35 -2.98 -1.75; Mo 1.47 -2.24 -2.37"}, "moving_most_across_the_top": "the guest", "at_the_end": {"neighbours": {"C": {"count": 3, "shortest_Å": 2.17, "mean_Å": 2.23}, "Mo": {"count": 8, "shortest_Å": 2.72, "mean_Å": 2.94}}, "charge_e": 1.65, "volume_Å³": 8.9, "moment_μB": 0.0}, "jump_Å": 2.41, "neighbours_left_behind": 5, "other_atoms_that_moved_over_1_Å": [], "band": [[0.0, 0.0], [0.0, 0.02], [0.2, 0.05], [0.7, 0.15], [1.1, 0.08], [1.7, -0.22], [2.1, -0.39], [2.3, -0.47], [2.4, -0.53]], "moved_with_spin": false, "rise_in_the_cell's_pressure_from_start_to_top_GPa": -0.25, "estimated_change_at_a_relaxed_volume_eV": {"barrier": -0.01}}}, {"hop": 4, "cell": 3, "between_sites_of": "Mo", "barrier_eV": {"r²SCAN": 0.5, "PBEsol": 0.45, "RPBE": 0.44}, "end_over_start_eV": {"r²SCAN": 0.17, "PBEsol": 0.06, "RPBE": 0.1}, "substitution_energy_eV": {"r²SCAN": -0.33, "PBEsol": -0.21, "RPBE": -0.25}, "binding_to_the_vacancy_eV": {"r²SCAN": 0.07, "PBEsol": 0.16, "RPBE": 0.14}, "activation_over_the_host's_own_atom_eV": {"r²SCAN": -0.32, "PBEsol": -0.41, "RPBE": -0.3}, "barrier_of_the_host's_own_atom_eV": {"r²SCAN": 0.75, "PBEsol": 0.71, "RPBE": 0.61}, "vacancy's_formation_energy_with_no_guest_eV": {"r²SCAN": 1.33, "PBEsol": 1.71, "RPBE": 1.27}, "log10_of_the_hop's_rate_per_s": {"100 °C": {"r²SCAN": 6.1, "PBEsol": 6.8, "RPBE": 6.9, "spread": 0.8}, "400 °C": {"r²SCAN": 9.4, "PBEsol": 9.7, "RPBE": 9.8, "spread": 0.4}}, "in_r²SCAN": {"with_no_vacancy": {"distance_from_the_site_Å": 0.2, "neighbours": {"C": {"count": 1, "shortest_Å": 2.25, "mean_Å": 2.25}, "Mo": {"count": 10, "shortest_Å": 2.55, "mean_Å": 2.82}}, "charge_e": 1.58, "volume_Å³": 7.1, "moment_μB": 0.0}, "at_the_start": {"neighbours": {"C": {"count": 2, "shortest_Å": 2.23, "mean_Å": 2.29}, "Mo": {"count": 7, "shortest_Å": 2.55, "mean_Å": 2.76}}, "charge_e": 1.64, "volume_Å³": 7.4, "moment_μB": 0.0, "atoms_near": "C 1.04 1.97 0.11; C -0.97 0.41 2.10; Mo 1.38 -2.08 0.53; Mo -2.53 0.31 0.67; Mo -0.57 2.17 -1.40; C 1.99 -1.12 -1.37; Mo 2.67 0.45 -0.30; Mo -1.51 -0.22 -2.39; Mo -1.00 -1.62 2.22; Mo -1.70 -2.38 -0.58; Mo 0.56 -2.32 -2.18; Mo 1.44 0.32 -2.89; Mo -0.95 2.47 2.15; C -2.81 -1.74 1.15"}, "at_the_top": {"neighbours": {"C": {"count": 2, "shortest_Å": 1.96, "mean_Å": 2.01}, "Mo": {"count": 8, "shortest_Å": 2.59, "mean_Å": 2.9}}, "charge_e": 1.85, "volume_Å³": 7.5, "moment_μB": 0.0, "atoms_near": "C -1.65 0.07 1.05; C 0.60 1.65 -1.08; Mo 0.75 -2.40 -0.63; Mo 2.14 0.05 -1.51; Mo -1.54 -2.03 1.08; Mo -1.55 2.16 1.07; Mo 1.99 2.24 0.43; Mo -2.98 -0.06 -0.53; Mo -0.69 0.26 3.06; Mo -1.05 1.72 -2.49; C 1.44 -1.52 -2.53; Mo 0.88 -2.05 2.59; Mo 3.05 -1.46 0.65; C 3.45 0.60 0.23; C 0.10 -3.35 1.12"}, "moving_most_across_the_top": "the guest", "at_the_end": {"neighbours": {"C": {"count": 1, "shortest_Å": 2.12, "mean_Å": 2.12}, "Mo": {"count": 8, "shortest_Å": 2.61, "mean_Å": 2.81}}, "charge_e": 1.48, "volume_Å³": 8.4, "moment_μB": 0.0}, "jump_Å": 2.37, "neighbours_left_behind": 5, "other_atoms_that_moved_over_1_Å": [], "band": [[0.0, 0.0], [0.5, 0.11], [0.9, 0.34], [1.3, 0.5], [1.7, 0.38], [2.1, 0.19], [2.4, 0.08]], "moved_with_spin": false, "rise_in_the_cell's_pressure_from_start_to_top_GPa": 0.24, "estimated_change_at_a_relaxed_volume_eV": {"barrier": 0.01}}}], "run_times": ["r²SCAN relaxations and elastic bands in our DFT code, for a hop into a vacancy, 7 runs (107 atoms): 14 to 37 s each on one H200.", "searches for lower electronic states, and single points in r²SCAN, PBEsol and RPBE, in our DFT code, 9 runs (107 to 108 atoms): 27 to 96 s each on one H200.", "a search for paths on the learned potential PET-MAD-S 1.6, 4 runs (107 atoms): 630 to 742 s each on 4 vCPUs (AMD EPYC).", "r²SCAN relaxations in our DFT code, of a guest on the host's site, 4 runs (108 atoms): 123 to 166 s each on 8 vCPUs (AMD EPYC, Intel Xeon).", "searches for lower electronic states, and single points in r²SCAN, PBEsol and RPBE, in our DFT code, 4 runs (108 atoms): 630 to 715 s each on 16 vCPUs (AMD EPYC).", "r²SCAN relaxations and elastic bands in our DFT code, for a hop into a vacancy (107 atoms): 517 s on 16 vCPUs (AMD EPYC).", "r²SCAN relaxation of an element's crystal in our DFT code, 2 runs (1 atoms): 6 to 9 s each on 8 vCPUs (AMD EPYC).", "PBEsol relaxation of an element's crystal in our DFT code, 2 runs (1 atoms): 5 to 7 s each on 8 vCPUs (AMD EPYC).", "RPBE relaxation of an element's crystal in our DFT code, 2 runs (1 atoms): 6 s each on 8 vCPUs (AMD EPYC).", "searches for lower electronic states, and single points in r²SCAN, PBEsol and RPBE, in our DFT code, 2 runs (108 atoms): 29 to 34 s each on one H100."]}